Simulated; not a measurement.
{"property": "core-level binding energies and their shifts (XPS)", "surface": "hydroxylated α-Al₂O₃(0001), with 15.3 bridging OH per nm²", "species": "CH2 (methylene), after a reaction on the surface. It has become CH3 (with H from the slab, bonded to the surface's O). Within the slab 1 O–H bond opened.", "structure_from": "r²SCAN+rVV10 in our DFT code relaxed it, after a search with a learned potential. That search was for the whole adsorbate and met this product on the way, so other products may lie lower, and the barrier to it wasn't calculated. In that functional it lies at -3.82 eV from the clean slab and the free adsorbate.", "series": ["Core levels of the products of the adsorption of CHx on hydroxylated α-Al₂O₃(0001), with 15.3 bridging OH per nm², changing the number of H", "Core levels of the products of the adsorption of CH2 on hydroxylated crystalline oxides, changing the oxide", "Core levels of the products of the adsorption of CH2 on the metals, nitrides and oxides that meet in selective deposition, changing the surface", "Core levels of the products of the adsorption of CH2 on α-Al₂O₃(0001), changing how the surface is ended"], "slab": "The slab was cut from the bulk crystal, with 4 Al–O₃–Al layers, of which the lowest is held. Each outer Al was replaced by three H. Its back is bare and relaxed. Here its cell has 49 Al, 84 O, 23 H and C in all, on 1.37 nm², which makes 0.73 of the added species per nm².", "definition": "A binding energy is the energy that takes one electron out of that atom's core shell, with the other electrons relaxed and the nuclei held, as in the main line of an X-ray photoelectron spectrum (XPS). It counts from the clean face's vacuum level, with the substrate's own lines held where they are on the clean face, as spectra are aligned in practice. A measured spectrum counts from the sample's Fermi level, and so lies several eV lower, so it's the distances between the lines here, the substrate's included, that compare with one. A shift is this line less the other, so that a positive one is a higher binding energy. Its initial-state part is the change in the depth of the shell's Kohn–Sham level without a hole, and its final-state part is the rest, which is negative where the hole is better screened. Satellites, multiplets and vibrations are left out.", "method": "Plane-wave PAW DFT in VASP 6.6.1, in r²SCAN, HSE06 and PBEsol, all on that one structure, with a cutoff of 450 eV, real-space projectors, Gaussian smearing of 0.05 eV, the Γ point, and the Coulomb kernel cut off across the vacuum. The PAW files are Al_GW, O, H and C. Each energy is the difference of two self-consistent total energies, with and without the hole (ΔSCF). The hole is spherical and has no spin, and the rest of the core is frozen. The runs have no spin. The electron leaves the slab. Our own classical correction turns the thin slab, with a hole in every cell, into a thick solid with one hole. It treats the hole as a charge in a layered dielectric (after Komsa and Pasquarello, Phys. Rev. Lett. 110, 095505, 2013), whose permittivity is the slab's own answer to a field in r²SCAN. With a hole the bands' fillings are held, with few or no empty bands, so VASP's warnings of too few bands and of their order are expected. The energy is minimised until a step gains under 3 meV, or for at most 16 steps (twice, if those still gain over 30), in PBEsol from the ground state's orbitals, and then in each other functional from the last one's. That aims at the state which grows out of the ground state, though where the hole pulls an empty level down, electrons can drift into it. Charges are Bader's, from critic2, and count the hole's own. They're only a rough guide to a shift, since a hole makes its atom's basin swell, and the border between two atoms of one element moves easily. So a species' gain of Bader electrons overstates what the hole draws from the slab, most of all where its atom is bonded to the surface. A bond here is a distance within about 0.4 Å of the sum of two covalent radii.", "scale": "The calculation gives only differences, so each functional is made to match one measured line of each element, which no shift depends on: C 1s at 290.84 eV in CH4 gas (as given by Wang and Chong, 2025); O 1s at 539.9 eV in H2O gas (as given by Ozaki et al., 2016); Al 2p3/2 at 72.7 eV from the Fermi level in aluminium (as given by Preobrajenski et al., 2021), with HSE06 made to match r²SCAN on AlCl3 gas instead. ", "known_errors": "Our lab check was on OH, water and small molecules on oxides, half of them on TiO₂. r²SCAN missed 14 measured shifts between two lines of one element in one sample by 0.30 eV on average, or 11% of their mean size (HSE06 by 0.31 eV and PBEsol by 0.29 eV), and by 1.1 at most, and had the right sign in 14 of the 14 of 0.2 eV or more. It missed 4 distances between lines of unlike elements by 0.34 eV on average, or 0.16% (HSE06 by 0.26 eV and PBEsol by 0.53 eV), and by 0.5 at most. That met our own marks. The scale of Al is set in a metallic crystal, and carries over to other materials less well. On such scales r²SCAN's binding energies of gases were off from measurements by -0.1 to +0.1 eV for Sn, -1.2 to -0.3 eV for Ti, -1.1 to -0.3 eV for Cr, +0.3 to +0.4 eV for Fe and +0.2 to +0.9 eV for Co (at most 0.3%), and no other element was tested. A distance between such a line and another element's has that error too, and shifts between like compounds should be surer. On the molecules by which we chose the PAW files, r²SCAN's shifts differed on average from those of all-electron PySCF, whose whole core relaxes, by 0.05 eV for C (1%; 10 molecules; 0.03 eV in the final-state part alone), 0.03 eV for O (2%; 8 molecules; 0.05 eV in the final-state part alone) and 0.15 eV for Al (6%; 6 molecules; 0.09 eV in the final-state part alone). In tests on a few insulators and semiconductors, a line moved by 0.03 eV on average and 0.16 at most with the holes twice as far apart, at the same coverage (21 holes, in PBEsol); by 0.03 eV on average and 0.10 at most with a thicker slab (9 holes, in PBEsol); by 0.01 eV on average and 0.08 at most with a finer k-mesh (15 holes, in PBEsol); by 0.03 eV on average and 0.13 at most with a cutoff of 600 eV and exact projectors (9 holes, in r²SCAN). Between our thin slabs of one compound, the distance of the substrate's own lines from each other varies by up to about 0.4 eV (0.7 in SrTiO₃). No shift of a surface species from a free molecule was checked against measurements, and such a one also has the error of the face's vacuum level. The lines are for this coverage, and include the field of the species in the other cells. In three PBEsol tests outside metals, a quarter of the coverage moved a line by 0.14 to 0.37 eV, or 14 to 27% of the species' change to the vacuum level. A line also depends on its structure: bonds 0.02 Å shorter moved one molecule's Hf 4f by 0.22 eV.", "substrate": {"about": "Its own lines are of a hole on one atom near the clean slab's middle, which is only 4 Å under its outermost atoms, moved by their initial-state shifts to the mean of that element's atoms there.", "binding_energy_eV": {"Al 2p3/2": {"r²SCAN": 77.52, "HSE06": 77.42, "PBEsol": 77.28}, "O 1s": {"r²SCAN": 534.24, "HSE06": 534.16, "PBEsol": 534.34}}, "standard_deviation_of_those_atoms'_levels_in_r²SCAN_eV": {"Al": 0.13, "O": 0.04}, "electronic_permittivity_in_the_slab's_middle_in_r²SCAN": 3.1, "change_of_the_vacuum_level_from_the_clean_face's_in_r²SCAN_eV": 0.04}, "lines": [{"line": "C 1s", "atom": "C1", "which_is": "C in CH3, bonded to 3 H, and to O of the surface", "atoms_like_it_with_itself": 1, "bond_lengths_ang": {"H": [1.09, 1.1, 1.1], "surface O": [1.41]}, "height_over_the_clean_face's_outermost_heavy_atom_ang": 1.4, "binding_energy_eV": {"r²SCAN": 290.3, "HSE06": 290.3, "PBEsol": 290.22}, "shifts": [{"from": "free CH4's C bonded to 4 H", "eV": {"r²SCAN": -0.54, "HSE06": -0.54, "PBEsol": -0.62}, "initial-state_part_in_r²SCAN_eV": 0.96, "final-state_part_in_r²SCAN_eV": -1.5}], "in_r²SCAN": {"bader_charge_without_and_with_the_hole_e": [0.54, -0.57], "species'_gain_of_bader_electrons_with_the_hole": 0.63, "correction_for_the_hole's_images_already_included_eV": 2.34}}, {"line": "O 1s", "atom": "O2", "which_is": "surface O bonded to 2 Al, and to C of the species", "atoms_like_it_with_itself": 1, "bond_lengths_ang": {"Al": [1.83, 1.94], "species C": [1.41]}, "hydrogen_bonds": ["accepted from O, 2.12 Å from the H"], "height_over_the_clean_face's_outermost_heavy_atom_ang": 0.0, "binding_energy_eV": {"r²SCAN": 535.58, "HSE06": 535.51, "PBEsol": 535.68}, "shifts": [{"from": "the substrate's own line", "eV": {"r²SCAN": 1.34, "HSE06": 1.35, "PBEsol": 1.34}, "initial-state_part_in_r²SCAN_eV": 0.73, "final-state_part_in_r²SCAN_eV": 0.61}], "in_r²SCAN": {"bader_charge_without_and_with_the_hole_e": [-1.39, -0.8], "correction_for_the_hole's_images_already_included_eV": 2.2}}], "agreement_of_the_functionals": {"shifts_whose_sign_they_agree_on": 2, "shifts_whose_sign_they_disagree_on": 0, "their_mean_span": "0.05 eV, or 5% of the shifts' mean size"}, "clean_face's_top_atoms'_binding_energies_in_r²SCAN_eV": ["O bonded to H and 2 Al, 0.0 Å deep: 535.89", "O bonded to 4 Al, 2.2 Å deep: 534.48"], "structure": {"about": "In Å, with z along the outward normal. The atoms with lines are numbered, and the rest of the species and the slab's nearest atoms follow.", "cell_ang": [[12.576, 0.0, 0.0], [-6.288, 10.891, 0.0], [0.0, 0.0, 19.0]], "atoms": ["C1 0.00 0.00 0.00", "O2 -0.07 -0.03 -1.41", "H 1.04 0.04 0.32", "H -0.54 0.86 0.41", "H -0.44 -0.91 0.42", "Al -1.60 0.42 -2.30", "Al 1.12 0.92 -2.61", "H -0.33 -2.13 -1.41", "H -2.36 -0.98 -0.57", "H 1.19 2.13 -0.56", "O 2.51 0.39 -1.41", "O -2.00 1.94 -1.40", "H -1.25 2.55 -1.38", "O -0.46 1.35 -3.55", "O 0.87 2.41 -1.42", "O -1.10 -2.73 -1.40", "O -1.30 -1.04 -3.56", "O 1.52 -0.68 -3.55", "O -2.73 -0.71 -1.42", "O 1.76 -2.26 -1.41", "H 2.15 -2.55 -0.58", "H 3.26 1.01 -1.39", "Al 2.90 -1.14 -2.31", "Al 0.22 -1.67 -4.41", "Al -2.47 -2.20 -2.64"]}, "run_times": ["the ground state of a slab in VASP, in PBEsol and then r²SCAN and then HSE06, with its answer to a field (157 atoms): 1,264 s on 16 vCPUs (AMD EPYC).", "a core hole of a slab in VASP, in PBEsol and then r²SCAN and then HSE06, 2 runs (157 atoms): 787 to 827 s each on 16 vCPUs (AMD EPYC)."]}